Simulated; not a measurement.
{"formula": "MgZnTe2", "space_group": "Pmn2_1", "property": "Seebeck coefficient against doping and temperature", "of": {"carriers": "electrons"}, "method": {"name": "Boltzmann equation at a constant relaxation time, on HSE06's bands with spin–orbit coupling, as our own script fitted them to its levels and r²SCAN's", "program": "The DFT code and BoltzTraP2 26.3.1", "known_error": "In our only tests with gaps over 1 eV in r²SCAN, on three oxides and TiCoSb, whose gaps reach 2.2 eV, it fell short of all 14 measured coefficients, typically by a third. Our checks add no k-points between the lines that a note describes, so a value can occasionally be off by several times what they show, above all where many bands cross near an edge, as in a supercell."}, "notes": ["Each mass is that of one parabolic band with as many electrons and the same conductivity or Seebeck coefficient.", "The values without an axis are for grains of all orientations side by side.", "While one sign of carrier conducts, the coefficient depends on how the relaxation time changes with energy, and not on its length. The second set of values has scattering in proportion to the density of states, which in doped crystals missed measurements by more, nearly always falling short, and sometimes had the wrong sign.", "Doping only moves the Fermi level in the static crystal's bands, which is crude at 10²¹ per cm³. Phonon drag and polarons are left out, and whether the crystal can be so doped or so heated isn't calculated.", "The remaining notes are on the crystal's structure and ground state.", "The gap in r²SCAN+rVV10 is typically 20 to 30% too narrow, by our tests.", "With spin–orbit coupling a gap in r²SCAN+rVV10 is usually too narrow, so it needn't be nearer the real one than the gap without."], "caution": "Some of these results are doubtful; see the notes after them.", "values": {"net_doping_per_cm3": [1e+18, 1e+19, 1e+20, 1e+21], "seebeck_coefficient_microvolt_per_K": {"300 K": [-256, -97, -35, null], "600 K": [-349, -167, -86, null], "900 K": [-422, -238, -143, null]}, "seebeck_coefficient_with_scattering_by_density_of_states_microvolt_per_K": {"300 K": [-208, -62, 18, null], "600 K": [-293, -115, 10, null], "900 K": [-346, -158, -12, null]}, "seebeck_coefficient_by_axis_microvolt_per_K": {"a": {"300 K": [-258, -97, -41, null], "600 K": [-351, -169, -102, null], "900 K": [-432, -249, -167, null]}, "b": {"300 K": [-254, -97, -30, null], "600 K": [-348, -166, -74, null], "900 K": [-417, -232, -128, null]}, "c": {"300 K": [-256, -96, -32, null], "600 K": [-347, -166, -75, null], "900 K": [-416, -230, -124, null]}}, "conductivity_over_relaxation_time_1e18_per_ohm_m_s": {"300 K": [0.17, 1.6, 12, null], "600 K": [0.16, 1.5, 11, null], "900 K": [0.14, 1.4, 10, null]}, "conductivity_over_relaxation_time_by_axis_1e18_per_ohm_m_s": {"a": {"300 K": [0.19, 1.8, 14, null], "600 K": [0.18, 1.7, 14, null], "900 K": [0.16, 1.6, 13, null]}, "b": {"300 K": [0.16, 1.5, 11, null], "600 K": [0.15, 1.4, 10, null], "900 K": [0.13, 1.3, 8.8, null]}, "c": {"300 K": [0.17, 1.6, 11, null], "600 K": [0.15, 1.5, 10, null], "900 K": [0.14, 1.3, 9.0, null]}}, "fermi_level_above_the_conduction_band_bottom_eV": {"300 K": [0.0, 0.1, 0.4, null], "600 K": [-0.08, 0.07, 0.36, null], "900 K": [-0.17, 0.03, 0.31, null]}, "conductivity_mass_in_electron_masses": {"300 K": [0.16, 0.17, 0.24, null], "600 K": [0.18, 0.18, 0.25, null], "900 K": [0.2, 0.2, 0.28, null]}, "seebeck_mass_in_electron_masses": {"300 K": [0.15, 0.16, 0.25, null], "600 K": [0.16, 0.17, 0.32, null], "900 K": [0.19, 0.2, 0.41, null]}, "highest_power_factor_over_relaxation_time_1e10_W_per_m_K2_s": {"300 K": 5.0, "600 K": 24, "900 K": 57}, "doping_at_that_power_factor_per_cm3": {"300 K": 2e+20, "600 K": 3e+20, "900 K": 4e+20}, "seebeck_coefficient_at_that_power_factor_microvolt_per_K": {"300 K": -49, "600 K": -100, "900 K": -137}, "with_a_coefficient_of_at_least_100_microvolt_per_K": {"highest_power_factor_over_relaxation_time_1e10_W_per_m_K2_s": {"300 K": 1.6}, "doping_at_that_power_factor_per_cm3": {"300 K": 6e+18}, "seebeck_coefficient_at_that_power_factor_microvolt_per_K": {"300 K": -130}}, "gap_of_these_bands_eV": 2.43}, "structure": {"cell": {"a": 4.408, "b": 8.892, "c": 6.26}, "sites": [["Mg", "2a", 0, 0.1315, 0], ["Zn", "2a", 0, 0.6169, 0.0024], ["Te", "2a", 0, 0.3843, 0.2641], ["Te", "2a", 0, 0.8656, 0.2341]], "relaxed_in": "r²SCAN+rVV10", "starting_structure": "a calculated one from the Alexandria database"}, "ground_state": {"method": "r²SCAN+rVV10", "program": "dft", "energy_above_hull_meV_per_atom": 15, "magnetic_order": "none"}, "notes_on_the_results": {"notes": ["The bands are r²SCAN's, corrected by a fit to HSE06's own levels at 41 k-points. Near the edges the fit misses a point that is left out of it by about 5 meV, on average.", "The bands have a gap of 2.43 eV, against a gap of 2.11 eV in r²SCAN with spin–orbit coupling.", "Within 0.3 eV of their bottom, the conduction bands have minima at Γ (one valley).", "The sums count the calculated bands' states within 1.2 eV of the band edges, with BoltzTraP2's limit on the Fermi function's argument (fd._FD_XMAX) set to 60. For the second set, our script finds the mean squared velocity at each energy in bins of 0.005 meV, on up to eight randomly shifted k-meshes.", "BoltzTraP2 interpolated the bands from 588 k-points that symmetry leaves distinct, and misses further points near the edges by about 1 meV. The crystal's lattice planes lie up to 8.9 Å apart, so each k-point near a band edge was put on a line of 12 across the zone, at right angles to those planes. As a check, the sums were repeated with lines of half as many, and with a Fourier series that is smoother from one line to the next, each time with other random shifts. That changes the given tables of Seebeck coefficients and conductivities by 3% or less, with a coefficient's size taken as at least 86 μV/K and at most 500.", "A null Seebeck coefficient at one doping is where the Fermi level would lie over 0.5 eV beyond the gap, which wasn't calculated.", "The highest power factor is sought among the dopings of 10¹⁷ to 10²¹ per cm³ that give the coefficient the carriers' own sign, and leave the Fermi level within 0.5 eV of the gap. At 300, 600 and 900 K it is still rising at one of those limits. At 300 K its coefficient is under 100 μV/K in size, so the carriers' own conduction of heat would leave a poor thermoelectric."]}, "run_times": {"this_property": ["r²SCAN single point, 2 runs (8 atoms): 10 s (36 k-points) and 17 s (144 k-points) on 4 vCPUs (AMD EPYC).", "r²SCAN single point with band energies, 2 runs (8 atoms, 36 k-points): 13 s (bands at 4 k-points) and 32 s (bands at 78 k-points) on 4 vCPUs (AMD EPYC).", "r²SCAN+SOC single point with band energies, 5 runs (8 atoms, 36 k-points): from 8 s (bands at 12 k-points) to 29 s (bands at 102 k-points) on 16 vCPUs (AMD EPYC), summing to 93 s.", "r²SCAN+SOC single point with band energies, 2 runs (8 atoms, 36 k-points): 16 s (bands at 9 k-points) and 33 s (bands at 4 k-points) on 4 vCPUs.", "Gaussian-process model of a hybrid's correction to the bands, 3 runs: 1 to 2 s each on 4 vCPUs (AMD EPYC), summing to 4 s.", "HSE06+SOC single point with band energies, 2 runs (8 atoms, 16 k-points, light settings): 1.7 min (bands at 18 k-points) and 1.8 min (bands at 14 k-points) on 16 vCPUs (AMD EPYC).", "r²SCAN+SOC single point with band energies, 3 runs (8 atoms, 36 k-points, bands at 124 k-points): 98 s to 2.3 min each on 16 vCPUs (Intel Xeon), summing to 6.1 min.", "BoltzTraP2, band interpolation and Boltzmann transport, 3 runs (8 atoms, 18 bands): from 29 s (588 irreducible k-points) to 36 s (454 irreducible k-points) on 4 vCPUs (AMD EPYC), summing to 99 s.", "BoltzTraP2, band interpolation and search for valleys (8 atoms, 18 bands, 222 irreducible k-points): 7 s on 4 vCPUs (AMD EPYC).", "Together these used 3.2 vCPU-hours."]}}